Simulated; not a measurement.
{"formula": "GeVMoO6", "space_group": "Pc", "property": "magnetic ground state among collinear orders", "method": {"name": "r²SCAN+U (U = 1 eV on V and 2.7 eV on Mo)", "program": "dft", "known_error": "On oxides and halides with a U in our tests, it told rightly whether a magnet has a net moment or is an antiferromagnet in 158 of 184, missed measured ordered moments by 0.3 μB on average, and gave an order to 10 of 11 that really have none. Its competing phases and elements may have used any of our builds. Put on one zero, their energies agreed within 0.13 meV per atom in nine of ten, but about one magnetic run in fifty ended in another state."}, "notes": ["The moments are spins alone, and a site's is that within a sphere whose radius is about 0.4 of its atom's shortest bond. That holds only a third to three quarters of a 4d or 5d ion's spin.", "A label such as O1 counts that element's sites, in the structure's order.", "The gap in r²SCAN+U may be too narrow, but a U on Mo or W can also open a gap in a crystal that is really a metal.", "A U can give moments to a compound with one d electron that really has none, as it does the metal SrVO₃, and VO₂, whose ions really pair.", "With a U, an order of the d orbitals can distort a crystal far more than it really does."], "caution": "Some of these results are doubtful; see the notes after them.", "values": {"magnetic_order": "antiferromagnetic", "kind_of_order_is_decided_in_this_method": true, "net_moment_μB_per_formula_unit": 0.0, "site_moments_μB": {"V": [0.88, -0.88], "Mo": [1.06, -1.06], "O1": [0.05, -0.05], "O4": [0.03, -0.03], "O2": [0.03, -0.03]}, "list_of_orders": [{"order": "the ground state's order (spins opposed in all of the Mo–V pairs at 3.03 Å, none at 3.49 Å, none at 3.53 Å and all at 5.37 Å)", "energy_meV_per_magnetic_atom": -11.3}, {"order": "parallel spins", "energy_meV_per_magnetic_atom": 0}, {"order": "spins opposed in all of the Mo–V pairs at 3.03 Å, none at 3.49 Å, half at 3.53 Å and all at 5.37 Å", "energy_meV_per_magnetic_atom": 0.3}, {"order": "spins opposed in all of the Mo–V pairs at 3.03 Å, none at 3.49 Å, half at 3.53 Å and none at 5.37 Å", "energy_meV_per_magnetic_atom": 2.0}, {"order": "Mo opposed to V (spins opposed in all of the Mo–V pairs at 3.03 Å, all at 3.49 Å, all at 3.53 Å and all at 5.37 Å) (0.7 μB on V)", "energy_meV_per_magnetic_atom": 28}]}, "structure": {"cell": {"a": 4.525, "b": 4.526, "c": 10.027, "beta": 116.26}, "sites": [["Ge", "2a", 0, 0.2483, 0], ["V", "2a", 0.3226, 0.2549, 0.3331], ["Mo", "2a", 0.6647, 0.2516, 0.6645], ["O", "2a", 0.0475, 0.4571, 0.843], ["O", "2a", 0.2899, 0.0378, 0.4919], ["O", "2a", 0.3537, 0.4352, 0.1621], ["O", "2a", 0.6463, 0.0575, 0.8391], ["O", "2a", 0.7045, 0.4502, 0.4959], ["O", "2a", 0.9787, 0.0583, 0.1631]], "relaxed_in": "r²SCAN+U (U = 1 eV on V and 2.7 eV on Mo)", "starting_structure": "a calculated one from the Alexandria database"}, "ground_state": {"method": "r²SCAN+U", "program": "dft", "energy_above_hull_meV_per_atom": 16}, "notes_on_the_results": {"notes": ["By their coarse meshes of k-points, the list's energies can be several meV off.", "The crystal's relaxation began in space group P4_2nm with 18 atoms in the primitive cell, and didn't keep that symmetry.", "Spins are opposed in all of the Mo–V pairs at 2.98 Å and in none at 3.50 Å. The spins form (001) layers 1.5 to 3.0 Å apart, two up and two down.", "This is the lowest state found from 19 collinear starts. The list's distances and energies, per V or Mo atom, are from rougher runs with fewer k-points, on the structure relaxed from parallel spins. With the two compared states relaxed and with the full k-points, this state lies 17.8 meV per V or Mo atom below parallel spins. The list leaves out further states, from +8.0 up.", "The electrons with a U may settle in several states, and this is the lowest that a search found in this cell. The orbitals with a U have less symmetry than the starting structure, and the atoms were free to follow."]}}